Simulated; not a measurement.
{"title": "On CoCl₂(10-14), one Co atom takes 1 Br in exchange for the surface's halide", "sort": "ligand exchange", "process": "A model of a step in thermal atomic layer etching. Materials and reagents are varied systematically, so this pair needn't be a known or workable etch.", "surface": "CoCl₂(10-14). The reacting atom is one of the top Co atoms, chosen for its low coordination. It starts with 5 Cl as neighbours, of which no Cl is terminal.", "notation": "Each energy is that of its equation's right side less the left, so it's negative where energy is released. What isn't in square brackets is a gas.", "series": [{"series": "On chlorides, heavier halides and chlorinated surfaces, a metal atom takes 1 Br in exchange for the surface's halide", "what_changes": "the surface", "here": "CoCl₂(10-14)"}, {"series": "On the (10-14) face of a dichloride of the CdCl₂ type, a metal atom takes 1 Br in exchange for the surface's halide", "what_changes": "the compound", "here": "CoCl₂"}, {"series": "On CoCl₂(10-14), one Co atom takes 1 of an anionic ligand in exchange for the surface's halide", "what_changes": "the ligand", "here": "Br"}, {"series": "On CoCl₂(10-14), one Co atom takes one Br after another", "what_changes": "their number", "here": 1}], "method": {"slab": "The slab was cut from the crystal, at r²SCAN+rVV10's lattice, as a stoichiometric and nonpolar one whose ending the learned potential PET-MAD chose. Both its sides were relaxed in r²SCAN+rVV10 before its lowest atoms were held. Its ions start in high spin, all parallel. The searches for lower electronic states keep that order, and no Hubbard U is used. For this record DFT relaxed all but the 18 held atoms of the slab's 72 (Co₂₄Cl₄₈), in a periodic cell of 12.70 by 12.70 Å at 67° (1.49 nm²) that is 27.5 Å high.", "dft": "Plane-wave PAW DFT in our DFT code, with a cutoff of 570 eV (around which the plane waves fade out), the Γ point alone, Gaussian smearing of 0.02 eV and a dipole correction. Each gas is one molecule in a box, at the same cutoff. Structures were converged on r²SCAN+rVV10's own forces, to 0.03 eV/Å unless a doubt says otherwise, by our optimiser, in which a learned potential only chooses the next point. Each energy is then a single point with a search for lower electronic states, magnetic ones included. The values in HSE06-D3(BJ), rev-vdW-DF2, RPBE and ωB97M-V are such single points on r²SCAN+rVV10's structures, and not those methods' own minima or saddles. RPBE has no dispersion term, so can put a state that dispersion binds, as it does a large adsorbed molecule, far too high.", "search": "Each changed surface was searched with the potential PET-MAD-S 1.6, learned from r²SCAN without spin, with D3(BJ) added, in 144 to 480 relaxations from random starts, short hot dynamics, ligands placed anew and hops of anions. That potential was shown Mg in place of Co, and Zn for the reacting atom. The lowest forms were then annealed and ranked again by a second learned potential, for further starts. Only forms in which every ligand is whole and bonded to the reacting atom, and no other metal atom has moved by over 1.6 Å, were counted. Those counts include a deeper search, from new starts and with more moves of anions, for the surface without its Co atom and 2 Cl. The vacancy was also searched without the limit on moves, which gained 0.1 eV at most. Molecules' shapes and spins were searched with the learned potential OrbMol-v2. DFT relaxed the lowest one or few of each, and its own lowest is given. A lower form may exist.", "crystal": "The bulk crystal is CoCl₂ in the space group R-3m, relaxed in r²SCAN+rVV10, with a 7×7×7 mesh of k-points. It starts as a ferromagnet, and its largest moment in μB ends at 2.7 in HSE06-D3(BJ), 2.5 in RPBE, 2.5 in rev-vdW-DF2, 2.6 in r²SCAN+rVV10 and 2.7 in ωB97M-V."}, "known_errors": ["This sort missed our check against the temperatures at which chlorosilanes and TiCl₄ begin to etch fluoride powders, which tests only an order. Over 17 cases, the energy of an atom's whole removal from one flat face in r²SCAN+rVV10 put 28 of 38 like pairs (74%) in the measured order, where the mark was 75% and chance gives 50%. Those cases rest on seven slabs, and no other ligand or sort of surface was tested.", "A search with twice the effort and another seed led DFT to a form of one of the changed surfaces over 0.1 eV lower in 11 of 46 repeated cases (by up to 1.33 eV). Those repeats were made without any deeper search. On halides, slabs with 1.5 to 2.1 times the atoms changed 12 cases' energies by 0.076 eV on average (2.1% of their mean size), and by at most 0.22. VASP, on the same structures and where it found the same total moments, changed 26 cases' energies by 0.035 eV on average (1.3% of their mean size), and by at most 0.18. A finer k-mesh changed 24 cases' energies by 0.007 eV on average (0.2% of their mean size), and by at most 0.08.", "With two or more ligands on the atom, one search alone can miss a far lower form. ", "Molecules and crystals passed our check of the changes between like cases, against measured or tabulated enthalpies, which include the vibrations that these energies lack. r²SCAN+rVV10's mean errors, with their shares of the enthalpies' mean size, were 0.17 eV (5%) for 19 sublimations of halides, 0.10 eV (9%) for 13 gaseous dimers and adducts, 0.31 eV (33%) for 9 gas reactions that each exchange two to four F for Cl (half of it from InF₃ alone) and 0.33 eV (35%) for 4 reactions that form gaseous acetylacetonates. In the first two groups its values mostly lie above the enthalpies. On r²SCAN+rVV10's structures the four shares were 4, 8, 50 and 52% in HSE06-D3(BJ); 11, 10, 39 and 46% in rev-vdW-DF2; 43, 42, 41 and 53% in RPBE; 4, 5, 35 and 24% in ωB97M-V.", "Energies are electronic ones, extrapolated to no smearing, with no zero-point, thermal or entropy terms and no spin–orbit coupling. They hold for this slab and coverage, and the slab's size wasn't varied for this case.", "These are differences between minima. No barrier was calculated, nor any decomposition of the ligands, and each gas is the one written molecule, though some would condense or form larger ones."], "values": [{"quantity": "energy to take up the last ligand from its acid", "definition": "[the starting surface] + HBr → [the surface with 1 Br on its Co atom and 1 Cl fewer] + HCl", "eV": {"r²SCAN+rVV10": -0.13, "HSE06-D3(BJ)": -0.16, "rev-vdW-DF2": -0.15, "RPBE": -0.06, "ωB97M-V": -0.1}, "agreement": "The 4 methods with dispersion agree on the sign, and span 0.06 eV, or 46% of r²SCAN+rVV10's value. RPBE, without dispersion, has the same sign as r²SCAN+rVV10."}, {"quantity": "energy for the atom to leave with its ligands", "definition": "[the surface with 1 Br on its Co atom and 1 Cl fewer] → [the surface without its Co atom and 2 Cl] + CoClBr", "eV": {"r²SCAN+rVV10": 2.84, "HSE06-D3(BJ)": 3.04, "rev-vdW-DF2": 2.14, "RPBE": 0.8, "ωB97M-V": 3.08}, "agreement": "The 4 methods with dispersion agree on the sign, and span 0.94 eV, or 33% of r²SCAN+rVV10's value. RPBE, without dispersion, has the same sign as r²SCAN+rVV10."}, {"quantity": "energy for the atom to leave as its plain halide", "definition": "[the starting surface] → [the surface without its Co atom and 2 Cl] + CoCl₂", "eV": {"r²SCAN+rVV10": 2.85, "HSE06-D3(BJ)": 3.03, "rev-vdW-DF2": 2.12, "RPBE": 0.88, "ωB97M-V": 3.11}, "agreement": "The 4 methods with dispersion agree on the sign, and span 0.99 eV, or 35% of r²SCAN+rVV10's value. RPBE, without dispersion, has the same sign as r²SCAN+rVV10."}, {"quantity": "energy of the whole removal from this site", "definition": "[the starting surface] + HBr → [the surface without its Co atom and 2 Cl] + CoClBr + HCl", "eV": {"r²SCAN+rVV10": 2.72, "HSE06-D3(BJ)": 2.88, "rev-vdW-DF2": 1.99, "RPBE": 0.74, "ωB97M-V": 2.98}, "agreement": "The 4 methods with dispersion agree on the sign, and span 0.99 eV, or 36% of r²SCAN+rVV10's value. RPBE, without dispersion, has the same sign as r²SCAN+rVV10."}, {"quantity": "energy of the whole removal from the bulk crystal", "definition": "[one Co atom's share of the bulk crystal] + HBr → CoClBr + HCl", "eV": {"r²SCAN+rVV10": 2.17, "HSE06-D3(BJ)": 2.21, "rev-vdW-DF2": 1.76, "RPBE": 0.63, "ωB97M-V": 2.25}, "agreement": "The 4 methods with dispersion agree on the sign, and span 0.49 eV, or 23% of r²SCAN+rVV10's value. RPBE, without dispersion, has the same sign as r²SCAN+rVV10."}], "notes": ["HSE06-D3(BJ)'s values are less sure, since the program warned of the starting surface, the surface with 1 Br on its Co atom and 1 Cl fewer and the surface without its Co atom and 2 Cl (dispersion reference change).", "D3's coefficients for Co switch near these structures, by a step of about 0.05 eV for each such atom, so HSE06-D3(BJ)'s values, and any that build on them, are less sure."], "states": {"about": "All of these are r²SCAN+rVV10's, unless a key names another method. An atom's number is its place in the cell, and a bonded neighbour is any atom within about 1.3 times the sum of the covalent radii. Atoms' moments are Hirshfeld's. A slab's gap and edges are those of the whole thin slab at its k-points, surface states and underside included, so they aren't the material's own. Where a molecule has no bound empty level, its LUMO is a state of its box. The dipole is the whole cell's, and is positive where its positive end is on top. Numbers differ from state to state. Positions are those of the reacting atom, its ligands and their bonded neighbours, or of the atoms around a vacancy, with the vacuum along +z.", "each": [{"state": "the starting surface", "formula": "Co₂₄Cl₄₈", "bonded_neighbours_Å": {"Co15": "Cl63 2.32, Cl62 2.32, Cl44 2.35, Cl60 2.49, Cl45 2.49"}, "bonds_that_tie_it_to_the_surface_Å": {"Co15": [2.32, 2.32, 2.35, 2.49, 2.49]}, "bader_charges_e": {"Co15": 1.21}, "moments_muB": {"cell": 72.0, "Co15": 2.64, "sizes on the other Co": "2.62 to 2.64"}, "gap_eV": {"r²SCAN+rVV10": 1.56, "HSE06-D3(BJ)": 3.9}, "band_edges_from_the_vacuum_eV": {"r²SCAN+rVV10": {"highest_filled": -6.66, "lowest_empty": -5.1}, "HSE06-D3(BJ)": {"highest_filled": -7.62, "lowest_empty": -3.72}}, "dipole_e_Å": 0.01, "positions_Å": "Co15 14.56 9.95 13.64; Cl44 14.70 9.74 11.30; Cl45 14.06 7.51 13.74; Cl60 17.00 9.46 13.74; Cl62 15.25 12.11 14.14; Cl63 12.31 10.15 14.15"}, {"state": "the surface with 1 Br on its Co atom and 1 Cl fewer", "formula": "Co₂₄BrCl₄₇", "other_starts_relaxed_by_dft_lie_higher_by_eV": [0.0, 0.01], "bonded_neighbours_Å": {"Co15": "Cl62 2.32, Cl44 2.35, Cl60 2.46, Cl45 2.52, Br72 2.45"}, "bonds_that_tie_it_to_the_surface_Å": {"Co15": [2.32, 2.35, 2.46, 2.52]}, "ligands'_bonds_to_metal_atoms_Å": ["Br: Br72–Co15 2.45, Br72–Co17 2.45"], "rise_from_its_starting_place_Å": 0.01, "bader_charges_e": {"Co15": 1.18, "Br72": -0.52}, "moments_muB": {"cell": 72.0, "Co15": 2.63, "Br72": 0.2, "sizes on the other Co": "2.62 to 2.64"}, "gap_eV": {"r²SCAN+rVV10": 1.54, "HSE06-D3(BJ)": 3.79}, "band_edges_from_the_vacuum_eV": {"r²SCAN+rVV10": {"highest_filled": -6.64, "lowest_empty": -5.1}, "HSE06-D3(BJ)": {"highest_filled": -7.52, "lowest_empty": -3.73}}, "dipole_e_Å": 0.01, "positions_Å": "Co15 14.62 9.96 13.64; Co17 11.62 7.94 13.66; Cl44 14.71 9.73 11.31; Cl45 14.07 7.51 13.73; Cl60 17.02 9.45 13.75; Cl62 15.30 12.13 14.13; Br72 12.27 10.22 14.29"}, {"state": "HBr", "formula": "HBr", "bonded_neighbours_Å": {"H1": "Br2 1.42"}, "bader_charges_e": {"H1": 0.13, "Br2": -0.13}}, {"state": "HCl", "formula": "HCl", "bonded_neighbours_Å": {"H1": "Cl2 1.28"}, "bader_charges_e": {"H1": 0.29, "Cl2": -0.29}}, {"state": "the surface without its Co atom and 2 Cl", "formula": "Co₂₃Cl₄₆", "other_starts_relaxed_by_dft_lie_higher_by_eV": [0.93], "bonded_neighbours_Å": {"Cl43": "Co7 2.34, Co23 2.34", "Cl59": "Co10 2.22, Co23 2.44", "Cl60": "Co16 2.22, Co7 2.44", "Co23": "Cl43 2.34, Cl53 2.43, Cl59 2.44, Cl56 2.50, Cl50 2.50, Cl48 2.52", "Co7": "Cl43 2.34, Cl53 2.43, Cl60 2.44, Cl45 2.50, Cl32 2.51, Cl30 2.52", "Co10": "Cl59 2.22, Cl58 2.27, Cl57 2.29, Cl56 2.29", "Co16": "Cl60 2.22, Cl61 2.27, Cl47 2.29, Cl45 2.29"}, "moments_muB": {"cell": 69.0, "sizes on the other Co": "2.60 to 2.64"}, "gap_eV": {"r²SCAN+rVV10": 1.39, "HSE06-D3(BJ)": 3.7}, "dipole_e_Å": 0.09, "positions_Å": "Co7 14.15 7.48 11.44; Co10 18.08 11.65 13.58; Co16 11.62 7.37 13.58; Co23 16.99 9.37 11.44; Cl43 14.69 9.75 11.33; Cl59 17.01 9.72 13.85; Cl60 13.81 7.60 13.85"}, {"state": "CoClBr", "formula": "CoBrCl", "bonded_neighbours_Å": {"Co1": "Cl2 2.06, Br3 2.19"}, "bader_charges_e": {"Co1": 1.0, "Cl2": -0.53, "Br3": -0.46}, "moments_muB": {"molecule": 3.0, "Co1": 2.57, "Br3": 0.22, "Cl2": 0.21}, "homo_lumo_gap_eV": {"r²SCAN+rVV10": 1.83, "HSE06-D3(BJ)": 4.24}, "positions_Å": "Co1 8.02 8.01 8.44; Cl2 8.49 7.88 6.43; Br3 7.53 8.15 10.57"}, {"state": "CoCl₂", "formula": "CoCl₂", "bonded_neighbours_Å": {"Co1": "Cl2 2.06, Cl3 2.06"}, "bader_charges_e": {"Co1": 1.06, "Cl3": -0.53}, "moments_muB": {"molecule": 3.0, "Co1": 2.58, "Cl2": 0.21, "Cl3": 0.21}}]}, "run_times": ["r²SCAN+rVV10 relaxation in our DFT code, with the learned potential PET-MAD choosing the steps, 8 runs (69 to 72 atoms): 333 to 1,168 s each on 16 vCPUs (AMD EPYC, Intel Xeon).", "r²SCAN+rVV10 single point in our DFT code, with a search for lower electronic states, 8 runs (69 to 72 atoms): 234 to 1,358 s each on 16 vCPUs (AMD EPYC, Intel Xeon).", "search for low forms with the learned potential PET-MAD and D3(BJ), 5 runs (69 to 72 atoms): 336 to 1,533 s each on 16 vCPUs (AMD EPYC, Intel Xeon).", "search for low forms with the learned potential PET-MAD and D3(BJ) (72 atoms): 906 s on 32 vCPUs (Intel Xeon).", "rev-vdW-DF2 single point in our DFT code, with a search for lower electronic states, 4 runs (69 to 72 atoms): 100 to 224 s each on 16 vCPUs (AMD EPYC, Intel Xeon).", "RPBE single point in our DFT code, with a search for lower electronic states, 4 runs (69 to 72 atoms): 73 to 152 s each on 16 vCPUs (AMD EPYC).", "HSE06-D3(BJ) single point in our DFT code, with a search for lower electronic states, 2 runs (69 to 72 atoms): 38 to 58 s each on one H100.", "ωB97M-V single point in our DFT code, with a search for lower electronic states, 3 runs (69 to 72 atoms): 124 to 126 s each on one H200.", "anneals by molecular dynamics, and relaxations with a learned potential, and not DFT, 3 runs (69 to 72 atoms): 95 to 108 s each on one shared H100.", "HSE06-D3(BJ) single point in our DFT code, with a search for lower electronic states (72 atoms): 3,675 s on 16 vCPUs (Intel Xeon).", "ωB97M-V single point in our DFT code, with a search for lower electronic states (72 atoms): 7,254 s on 16 vCPUs (Intel Xeon).", "search for a molecule's low forms with the learned potential OrbMol-v2, 4 runs (2 to 3 atoms): 9 to 13 s each on 8 vCPUs (AMD EPYC).", "r²SCAN+rVV10 relaxation of a molecule in our DFT code, with the learned potential OrbMol-v2 choosing the steps, 4 runs (2 to 3 atoms): 13 to 115 s each on 16 vCPUs (AMD EPYC).", "r²SCAN+rVV10 single point of a molecule in our DFT code, with a search for lower electronic states, 4 runs (2 to 3 atoms): 36 to 201 s each on 8 vCPUs (AMD EPYC, Intel Xeon).", "rev-vdW-DF2 single point of a molecule in our DFT code, with a search for lower electronic states, 4 runs (2 to 3 atoms): 19 to 40 s each on 8 vCPUs (AMD EPYC).", "RPBE single point of a molecule in our DFT code, with a search for lower electronic states, 4 runs (2 to 3 atoms): 9 to 53 s each on 8 vCPUs (AMD EPYC, Intel Xeon).", "HSE06-D3(BJ) single point of a molecule in our DFT code, with a search for lower electronic states, 2 runs (2 atoms): 17 to 21 s each on 8 vCPUs (AMD EPYC).", "ωB97M-V single point of a molecule in our DFT code, with a search for lower electronic states, 2 runs (2 atoms): 59 to 60 s each on 8 vCPUs (AMD EPYC).", "HSE06-D3(BJ) single point of a molecule in our DFT code, with a search for lower electronic states (3 atoms): 143 s on 16 vCPUs (Intel Xeon).", "ωB97M-V single point of a molecule in our DFT code, with a search for lower electronic states (3 atoms): 200 s on 16 vCPUs (Intel Xeon).", "HSE06-D3(BJ) single point of a molecule in our DFT code, with a search for lower electronic states (3 atoms): 17 s on one H200.", "ωB97M-V single point of a molecule in our DFT code, with a search for lower electronic states (3 atoms): 27 s on one H200.", "HSE06-D3(BJ) single point in our DFT code, with a search for lower electronic states (69 atoms): 52 s on one H200.", "r²SCAN+rVV10 single point of the bulk crystal in our DFT code, with a search for lower electronic states (3 atoms): 8 s on 16 vCPUs (AMD EPYC).", "rev-vdW-DF2 single point of the bulk crystal in our DFT code, with a search for lower electronic states (3 atoms): 6 s on 16 vCPUs (AMD EPYC).", "RPBE single point of the bulk crystal in our DFT code, with a search for lower electronic states (3 atoms): 6 s on 16 vCPUs (AMD EPYC).", "HSE06-D3(BJ) single point of the bulk crystal in our DFT code, with a search for lower electronic states (3 atoms): 100 s on 16 vCPUs (AMD EPYC).", "ωB97M-V single point of the bulk crystal in our DFT code, with a search for lower electronic states (3 atoms): 30 s on one H200."]}